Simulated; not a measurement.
{"formula": "C12H4Cl3O5S5", "space_group": "P-1", "property": "relaxed structure and formation energy", "method": {"name": "r²SCAN+rVV10", "program": "dft", "known_error": "On molecular and organic crystals with hydrogen in our tests, none with a Hubbard U, it put 14 formation energies 0.1 eV per atom below their measured enthalpies, and made volumes 5% too small, on average. Its competing phases and elements may have used any of our builds. Put on one zero, their energies agreed within 0.13 meV per atom in nine of ten, but about one magnetic run in fifty ended in another state."}, "notes": ["The hull is built from a list of measured and predicted phases of these elements, in the same method. Most of those were relaxed by a learned potential and then loosely by DFT, which in a few left the potential's cell as it was.", "The cohesive energy is relative to free atoms, and not to free molecules.", "An organic compound can lie far above the hull and still keep, since its bonds change only over high barriers.", "The groups are judged by their atoms' distances, and leave out bonds to metals.", "A label such as C1 counts that element's sites, in the structure's order.", "The formation energy is relative to graphite, H₂ molecules, O₂ molecules, orthorhombic S₈ and Cl₂ molecules.", "Our list of phases has no other structure of this formula, so none was compared."], "caution": "Some of these results are doubtful; see the notes after them.", "structure": {"cell": {"a": 8.05, "b": 9.35, "c": 10.852, "alpha": 80.6, "beta": 80.66, "gamma": 87.96}, "sites": [["C", "2i", 0.0035, 0.1257, 0.129], ["C", "2i", 0.1235, 0.3793, 0.0938], ["C", "2i", 0.1352, 0.1266, 0.0352], ["C", "2i", 0.1558, 0.5215, 0.1046], ["C", "2i", 0.1581, 0.7636, 0.1813], ["C", "2i", 0.2895, 0.7684, 0.0863], ["C", "2i", 0.322, 0.2966, 0.4969], ["C", "2i", 0.3287, 0.1845, 0.611], ["C", "2i", 0.3682, 0.838, 0.4527], ["C", "2i", 0.3702, 0.6961, 0.5407], ["C", "2i", 0.4645, 0.3542, 0.4267], ["C", "2i", 0.4917, 0.1091, 0.6245], ["H", "2i", 0.0777, 0.965, 0.8281], ["H", "2i", 0.1241, 0.8481, 0.2381], ["H", "2i", 0.1826, 0.0371, 0.9877], ["H", "2i", 0.3773, 0.8572, 0.0549], ["O", "2i", 0.2013, 0.1557, 0.6877], ["O", "2i", 0.2438, 0.6251, 0.5781], ["O", "2i", 0.3491, 0.8644, 0.7171], ["O", "2i", 0.3566, 0.1168, 0.2614], ["O", "2i", 0.4276, 0.0139, 0.8627], ["S", "2i", 0.0414, 0.7162, 0.811], ["S", "2i", 0.0364, 0.6111, 0.2157], ["S", "2i", 0.2422, 0.2863, 0.9851], ["S", "2i", 0.3165, 0.6217, 0.0083], ["S", "2i", 0.4794, 0.9521, 0.7471], ["Cl", "2i", 0.1275, 0.3491, 0.467], ["Cl", "2i", 0.1724, 0.9141, 0.4588], ["Cl", "2i", 0.467, 0.4912, 0.3019]], "relaxed_in": "r²SCAN+rVV10", "before_relaxation": {"source": "a measured one from the Crystallography Open Database", "space_group": "P-1", "cell": {"a": 8.164, "b": 9.518, "c": 11.059, "alpha": 79.88, "beta": 80.35, "gamma": 88.66}, "sites": [["C", "2i", 0.0068, 0.1298, 0.1265], ["C", "2i", 0.1229, 0.3794, 0.0923], ["C", "2i", 0.1353, 0.1336, 0.0345], ["C", "2i", 0.1552, 0.5204, 0.1018], ["C", "2i", 0.1608, 0.7576, 0.1759], ["C", "2i", 0.2857, 0.7642, 0.0822], ["C", "2i", 0.3248, 0.2983, 0.4969], ["C", "2i", 0.3302, 0.1873, 0.6098], ["C", "2i", 0.3697, 0.8344, 0.4522], ["C", "2i", 0.3705, 0.6963, 0.5425], ["C", "2i", 0.4648, 0.3518, 0.4278], ["C", "2i", 0.4909, 0.1125, 0.6244], ["H", "2i", 0.059, 0.9493, 0.8323], ["H", "2i", 0.1337, 0.8215, 0.2338], ["H", "2i", 0.1683, 0.0514, 0.999], ["H", "2i", 0.3559, 0.8383, 0.0541], ["O", "2i", 0.2051, 0.1589, 0.6864], ["O", "2i", 0.2453, 0.6289, 0.5839], ["O", "2i", 0.3536, 0.872, 0.7219], ["O", "2i", 0.3618, 0.1044, 0.2578], ["O", "2i", 0.4249, 0.0223, 0.8591], ["S", "2i", 0.0367, 0.7185, 0.8126], ["S", "2i", 0.039, 0.6048, 0.2125], ["S", "2i", 0.2403, 0.2927, 0.984], ["S", "2i", 0.3123, 0.6212, 0.0054], ["S", "2i", 0.478, 0.9607, 0.7495], ["Cl", "2i", 0.1331, 0.3508, 0.4697], ["Cl", "2i", 0.1772, 0.9084, 0.4558], ["Cl", "2i", 0.4695, 0.4878, 0.3022]]}}, "values": {"formation_energy_eV_per_atom": -0.185, "energy_above_hull_meV_per_atom": 331, "cohesive_energy_eV_per_atom": 4.85, "band_gap_eV": 0.45, "gap_is_direct": false, "least_direct_gap_eV": 0.49, "density_g_per_cm3": 2.07, "volume_Å3_per_atom": 13.71, "magnetic_order": "none", "covalent_groups_of_non_metals_per_formula_unit": {"C6H4S4": 1, "C6Cl3O5S": 1}, "dimensions_of_bonding": 0, "is_polar": false, "nearest_neighbours_Å": {"C–H": 1.08, "C–O": 1.21, "C–C": 1.34, "O–S": 1.44, "C–Cl": 1.69, "C–S": 1.71}, "neighbours": {"C1, C3, C5 and C6": "1 H at 1.08 Å, 1 C at 1.34 to 1.35 Å and 1 S at 1.71 to 1.72 Å (C–C–S 116 to 118°)", "C2 and C4": "1 C at 1.39 Å and 2 S at 1.72 to 1.73 Å", "C7, C9 and C11": "2 C at 1.35 to 1.50 Å (120 to 122° apart) and 1 Cl at 1.69 to 1.70 Å", "C8 and C10": "1 O at 1.21 to 1.22 Å and 2 C at 1.47 to 1.50 Å", "C12": "2 C at 1.35 and 1.48 Å (119° apart) and 1 S at 1.81 Å", "H1, H2, H3 and H4": "1 C at 1.08 Å", "O1 and O2": "1 C at 1.21 to 1.22 Å", "O3, O4 and O5": "1 S at 1.44 to 1.46 Å", "S1, S2, S3 and S4": "2 C at 1.71 to 1.73 Å (95 to 96° apart)", "S5": "3 O (1 at 1.44 and 2 at 1.46 Å) and 1 C at 1.81 Å", "Cl1, Cl2 and Cl3": "1 C at 1.69 to 1.70 Å"}, "lowest_mixture_of_other_formulas": [{"formula": "C", "share_of_atoms": 0.351}, {"formula": "(H3O)Cl", "space_group": "R3m", "share_of_atoms": 0.23, "formation_energy_eV_per_atom": -0.969, "structure_is_from": "the Materials Project"}, {"formula": "CO2", "space_group": "Pa-3", "share_of_atoms": 0.19, "formation_energy_eV_per_atom": -1.384, "structure_is_from": "the Materials Project"}, {"formula": "S2Cl2", "space_group": "Fdd2", "share_of_atoms": 0.115, "formation_energy_eV_per_atom": -0.269, "structure_is_from": "the Materials Project"}, {"formula": "S", "share_of_atoms": 0.115}], "energy_above_that_mixture_meV_per_atom": 331}, "measured": ["Measured at 295 K: a = 8.164 Å, b = 9.518 Å, c = 11.059 Å, α = 79.88°, β = 80.35° and γ = 88.66° (Akutsu et al., CrystEngComm, 2009; COD 7201329). The relaxed volume is 4.7% smaller. In the measured cell, the relaxed fractional coordinates put every atom but H within 0.14 Å of its measured place, and every H within 0.28 Å. A measured place of H is often rough, above all where it was found with X-rays, which hardly see H and put it too near the atom that it is bonded to."], "notes_on_the_results": {"notes": ["DFT reaches this structure both by itself and after a learned potential has taken the relaxation's first steps. No distortion of lower symmetry was looked for, except any that an order of spins or orbitals brings, so the crystal may be unstable against one.", "With a gap as narrow as this crystal's, r²SCAN+rVV10 can put the wrong valley lowest, as it does in Ge.", "The strongest bonds, judged by their lengths, form separate C₆O₅SCl₃ and C₆H₄S₄ groups, and the shortest contact between those is H–O at 2.23 Å. Between atoms other than H it is C–O at 2.65 Å.", "No moments survive from a start with parallel spins.", "The band gap is indirect, from the zone-boundary point k = (0.5, 0, 0.5) to the zone-boundary point k = (0.5, 0.5, 0.5). The least direct gap lies at a point near k = (0.48, 0.26, 0.53). Here k is in the reciprocal axes of the conventional cell.", "In r²SCAN+rVV10, a gap as narrow as this crystal's is often half the real one, or less."]}, "run_times": {"relaxation_and_ground_state": ["The learned potential PET-MAD, first guess at the structure, which DFT may not use (58 atoms): 47 s on 4 vCPUs (AMD EPYC).", "r²SCAN+rVV10 single point, 2 runs (58 atoms, 12 k-points, spin-polarised): 15 to 27 s each on 16 vCPUs.", "r²SCAN+rVV10 relaxation, 5 runs (58 atoms): from 43 s (12 k-points, 9 steps) to 3.5 min (48 k-points, 14 steps) on 16 vCPUs (Intel Xeon), summing to 6.7 min.", "r²SCAN+rVV10 single point with band energies, 2 runs (58 atoms, 36 k-points): 65 s (bands at 60 k-points) and 2.0 min (bands at 124 k-points) on 16 vCPUs (Intel Xeon).", "Together these used 2.9 vCPU-hours."]}}